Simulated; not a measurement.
{"fragment": "CH3CH(CH3)NCH", "formula": "C4H8N", "face": "NiAl(100)", "about": "Part of a network of reactions for the thermal atomic layer deposition of NiAl on itself. The slab was cut from the crystal at rev-vdW-DF2's lattice (a = 2.881 Å), and is 8.6 Å thick, with its lowest 57% of atoms held and Al outermost. In rev-vdW-DF2 its surface energy is 26% above that of the lowest face that was tried, (110), at chemical potentials midway between those of the film's equilibria with its two neighbouring solids. In rev-vdW-DF2's tests of this slab with Cl, CO and an adatom, a finer k-mesh than the energies' moved an energy of adsorption by up to 0.02 eV (1.4%), a wider cell (where the site was the same) by 0.007 eV (0.4%), and more held layers by 0.03 eV (1.9%), where the percentages are of those energies' mean size.", "method": "Plane-wave PAW DFT. rev-vdW-DF2 made the structures and vibrations, from starts that learned potentials proposed, and r²SCAN+rVV10, optB88-vdW and RPBE are single points on those structures. optB88-vdW is close kin to rev-vdW-DF2, so their agreement shows little, and RPBE has no dispersion, so it binds large fragments too weakly. A star marks what is adsorbed. Each fragment is alone in its cell on a clean face, where a film that grows is crowded and rough. Energies are electronic, with no zero-point energy unless they say so. The slab is Al48Ni36, with its lowest 48 atoms held, in a cell of 1.00 nm² by 27.5 Å, with a dipole correction. Its k-mesh is 2×2 shifted for structures and 3×3 shifted for energies, which are extrapolated from a Gaussian smearing of 0.2 eV. Each energy had a search for lower electronic states. rev-vdW-DF2's also tested for a magnet, and the other methods have spin only where it found one. Free molecules and solids were relaxed in rev-vdW-DF2 too, in cells and meshes of their own, and each method has one cutoff for them and the slab. Atoms count as bonded within 1.22 times the sum of their covalent radii plus 0.1 Å, and hollows of different stacking aren't told apart. Wavenumbers are with the slab held still, so by the reduced mass the stretch of a bond to one of its atoms is too low, by up to about half where that atom is much the lighter.", "search": "The learned potential PET-MAD relaxed 112 starts, which were made by docking it at random sites. It then tried 96 changes to the lowest. Another learned potential relaxed 144 more starts. DFT relaxed 2 of the proposed structures.", "known_errors": ["Against 9 binding energies of H, O and small molecules on Ru, Rh and Ir, derived from measurements, the mean absolute error was 0.33 eV (29% of the mean size) in rev-vdW-DF2, 0.49 (43%) in r²SCAN+rVV10, 0.33 (29%) in optB88-vdW and 0.29 (25%) in RPBE. In rev-vdW-DF2, all of them were too strong. RPBE's error is mostly that of NH₃ and two alkanes, which it binds too weakly or not at all. In rev-vdW-DF2, 7 differences between them of over 0.2 eV (0.61 on average) were 25% off, and 100% had the right sign. So rev-vdW-DF2 missed our pass mark (0.2 eV and 25%, with differences under 50% off and 85% right in sign). Trends between faces are barely tested. No measured case had a halogen, a precursor or a large ligand, or was on Mo or a compound.", "A random 75 early fragments were searched again, about three times as hard and from another seed. In rev-vdW-DF2 that found a state over 0.1 eV lower (3% of a mean formation energy) in 6 of them, by at most 0.8 eV. The larger ones among them had had about 50 to 65 starts on PET-MAD, where later ones have 112."], "formation_energy_eV": {"reaction": "4 CH4(g) + NH3(g) → CH3CH(CH3)NCH* + 5.5 H2(g)", "rev-vdW-DF2": 1.61, "r²SCAN+rVV10": 2.01, "optB88-vdW": 1.43, "RPBE": 3.24, "range": "1.81 eV, 87% of their mean size (0.58 eV without RPBE)", "signs": "agree"}, "in_rev-vdW-DF2": {"bonded": "C to 2 Al; N to 2 Al", "bonds_to_the_slab_Å": {"C1–Al(s)": [2.04, 2.04], "N3–Al(s)": [2.0, 2.0]}, "own_bonds_Å": {"C1–N3": 1.53, "N3–C4": 1.5, "C4–C6": 1.53, "C4–C10": 1.53}, "bader_charge_e": -2.2, "bader_charges_e": {"C1": -1.01, "N3": -1.48, "C4": 0.32, "C6": 0.02, "C10": 0.02}, "work_function_eV": {"clean": 4.22, "with_it": 3.77}, "largest_move_of_a_slab_atom_Å": 0.29, "wavenumbers_cm-1": "70 80 95 205 209 221 238 303 397 428 501 559 629 687 761 830 899 923 942 1101 1111 1145 1178 1309 1325 1349 1368 1422 1432 1441 1446 2868 2924 2927 2976 2992 2995 3011 3017", "poses_and_their_eV_above_it_on_the_structures_mesh": [["C to 2 Al; N to 2 Al", 0.0], ["C to 2 Al; N to 2 Al", 0.12]], "structure_Å": "C1 0.00 0.00 1.38; H2 0.32 -0.22 2.41; N3 -1.27 0.85 1.37; C4 -1.81 1.21 2.72; H5 -2.71 1.81 2.51; C6 -0.84 2.08 3.51; H7 -1.30 2.42 4.45; H8 -0.55 2.98 2.93; H9 0.08 1.53 3.77; C10 -2.25 -0.03 3.51; H11 -1.40 -0.67 3.76; H12 -2.74 0.28 4.44; H13 -2.97 -0.63 2.93; Al(s) -0.12 -1.56 0.06; Al(s) 1.39 0.71 0.06; Al(s) -1.00 2.28 0.00; Al(s) -2.49 0.05 0.00"}, "run_times": ["a search for a fragment's poses with the learned potential PET-MAD (97 atoms): 599 s on 16 vCPUs (AMD EPYC).", "relaxations with a learned potential, and not DFT (97 atoms): 26 s on one shared H100.", "rev-vdW-DF2 relaxation of a slab, 3 runs (84 to 97 atoms): 53 to 108 s each on 16 vCPUs (AMD EPYC, Intel Xeon).", "rev-vdW-DF2 single point on a slab, with a search for lower electronic states, 3 runs (84 to 97 atoms): 37 to 568 s each on 16 vCPUs (AMD EPYC, Intel Xeon).", "r²SCAN+rVV10 single point on a slab, with a search for lower electronic states, 2 runs (84 to 97 atoms): 130 to 151 s each on 16 vCPUs (AMD EPYC).", "optB88-vdW single point on a slab, with a search for lower electronic states, 2 runs (84 to 97 atoms): 73 to 187 s each on 16 vCPUs (Intel Xeon).", "RPBE single point on a slab, with a search for lower electronic states, 2 runs (84 to 97 atoms): 35 to 44 s each on 16 vCPUs (AMD EPYC, Intel Xeon).", "rev-vdW-DF2 force constants of an adsorbate by finite differences in the DFT code, 3 runs (97 atoms): 456 to 869 s each on 16 vCPUs (Intel Xeon)."]}